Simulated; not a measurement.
{"film": "RuAl", "face": "RuAl(100)", "precursor": "Ru(CO)5", "co_reactants": ["Al(N(CH3)2)3", "H2"], "about": "A calculated cycle of thermal atomic layer deposition (ALD), in growth on one face of the film itself, so it says nothing of nucleation on another material. Its values are calculated, and use a measurement only where they say so. The precursor and the process may never have been tried, and volatility wasn't calculated. * marks an adsorbed species, (g) a gas and (s) a solid. Formulas show which atoms are joined, and no multiple bonds.", "caveat": "In rev-vdW-DF2's tests of this slab with Cl, CO and an adatom, a finer k-mesh than the energies' moved an energy of adsorption by up to 0.02 eV (0.9%), a wider cell (where the site was the same) by 0.02 eV (0.9%), and more held layers by 0.02 eV (1.2%), where the percentages are of those energies' mean size.", "series": ["Thermal ALD on RuAl(100) with Al(N(CH3)2)3 and then H2, in which the metal's precursor changes", "Thermal ALD on RuAl(100) from Ru(CO)5, in which the co-reactant changes", "Thermal ALD from Ru(CO)5 and Al(N(CH3)2)3 and then H2, in which the film or its face changes"], "conditions": "Ru(CO)5 at 10 Pa for 2 s, then Al(N(CH3)2)3 at 100 Pa for 10 s, then H2 at 100 Pa for 10 s, each followed by 5 s in vacuum. Single Al(N(CH3)2)3 units are in equilibrium with larger molecules, which are taken to land as such units with no barrier.", "method": {"slab": "The slab was cut from the crystal at rev-vdW-DF2's lattice (a = 2.993 Å), and is 8.8 Å thick, with its lowest 57% of atoms held and Al outermost. In rev-vdW-DF2 it had the lowest surface energy of 8 endings of 5 low-index faces that aren't polar, each in its smallest cell, at chemical potentials midway between those of the film's equilibria with its two neighbouring solids.", "dft": "Plane-wave PAW DFT in our DFT code. Each adsorbed fragment and each step was calculated alone on a slab about 11 to 14 Å wide. Learned potentials proposed poses and paths, and rev-vdW-DF2 gave the structures and the adsorbates' harmonic vibrations. r²SCAN+rVV10, optB88-vdW and RPBE are single points on those. optB88-vdW is close kin to rev-vdW-DF2, so their agreement shows little. RPBE has no dispersion, and can leave a molecule unbound on those structures, which acts as a false barrier to its landing, so its kinetics means little for bulky precursors.", "network": "The steps were listed by rule: the loss of each ligand, the scissions of small fragments, chosen transfers of H and of ligands, and the ways to volatile products. A step outside that list may be faster. A metal complex or silane that any of our cycles doses is taken only in the pose in which it lands, even where a step makes it on the face. Some have a form that is lower by 0.2 to about 2 eV, so such a step can be far too slow. A larger ligand breaks down only by the one or two routes that a rough search with the learned potential PET-MAD found easiest, and takes H in one order. That choice matters: for one Ru precursor, adding other cycles' carbon fragments cut the growth 7 to 600 times, and the precursor's own deposition thousands of times. The co-reactant by itself runs on all this cycle's steps, which depend on the precursor's ligands, so its own deposit, and whether growth counts as self-limited, can differ greatly between cycles on one face.", "rates": "Harmonic transition-state theory, on the adsorbates' own modes less a saddle's lowest, with those under 50 cm⁻¹ raised to that, and ideal gases with their full entropy. There's no tunnelling, and equivalent paths count once. Diffusion and a molecule's landing in its adsorbed state are assumed to have no barrier. An atom joins or leaves a solid, with no barrier, as a bare adatom. On a flat face a lone one usually lies well above the solid, so the last ligand may leave more easily at a real step or island. A metal atom can also do so with one of the face's O, as at a kink, and in a further run with one halogen. Either can give etching, which may or may not be real. Where DFT's layers of a compound film's own elements, or of Al or Zn, gather into islands, atoms also pass straight between those and the solids, which can speed etching as well as growth, though a step's values are a lone adatom's. Other atoms first have to leave theirs.", "simulation": "Our own mean-field rate equations, with 15 sites a nm² and nothing fitted to measurements, ran from the clean face for up to 100 cycles. Residues can go on building up for thousands, so even a growth that isn't marked as still changing may later fall, or stop. By-products never return, one with a metal, Si or B but no C or H leaves no faster than its vapour pressure in that functional allows (where it isn't also a reactant, and the calculated solids and 100 Pa of O2 can make it up; RPBE's is often many powers of ten above the others', and can give false etching), and the face keeps its structure. In a cycle, residues stay on top and block the face, and a solid that their chemical potentials favour is only noted. The precursor was also run by itself, on the steps that all its cycles on this face share, and once more with its metal's carbides, nitrides, oxides and phosphides free to grow and one atomic layer of the film within reach. Any carbon of its own can also become graphite, with no barrier, in a third such run, and in no other. In those three its own O, and its N except on a nitride, are crowded as its other fragments are. No other solid has a surface of its own, so the model can miss the growth of an oxide that ends a real window. The cycles ended sooner only where they repeated exactly, or were very slow to integrate. Any others are marked as still changing if their deposit varied by over 5% plus 0.005 atoms a nm² in the last 30, unless they swing. A swing's mean can depend on the time steps. The metal and each calculated compound of the film's two elements can grow, with no barrier to nucleation or to mixing, though a bare metal atom reaches a compound only through its pure solid, and one atomic layer of the earlier film can react in each cycle, or in the whole of a reactant's run by itself. Many windows rest on that depth. Bare foreign adatoms that are under 1e-20 a site name no solid, unless the face also holds islands of them, or bare carbon chains.", "crowding": "A fragment's binding weakens as in DFT's layers of it, or of one with the same two or more atoms other than H, and steeply beyond the densest, which a small cell can make too sharp for a large ligand. Any other, and NH3, is raised by the layer's spreading pressure times its van der Waals footprint, and if it's volatile by at most its binding. Any attraction in DFT's layers is left out, unless single atoms gather into islands. A gas with a calculated vapour pressure counts as volatile above 1e-4 Pa, a sharp switch that can itself start or stop the growth. Only this cycle's own layers lend their curves, so another cycle on this face may crowd the same fragment differently. A molecule that may lie on top of the layer takes almost no room, so one that evaporates slowly can pile up past a layer. A metal complex's saddle is raised as its reactants are, and any other by the mean of its two sides. There are no hydrogen bonds between unlike species, so NH3 and H2O are hindered too much. In 5678 of our rev-vdW-DF2 calculations of a fragment or a saddle in a layer of another, made after this rule was chosen, the mean rise was 0.52 eV, and 0.80 eV by this rule, whose mean error was 0.50 eV (77% of the rises' mean size). 40% of those layers were of O, CO, Cl or F, and 75% on pure metals. A full layer can jam, since a step's products need their whole size in it, which can give a false lack of growth. Growth can be very sensitive to those sizes: making one residue 7% smaller cut one cycle's a hundredfold, and giving fragments that differ only in H their own sizes, in place of one, moved some onsets by over 200 K, in several functionals alike. The model also assumes that H crowds only H, that bare metal atoms crowd only each other, that a co-reactant's own O, N, halogen, Si, B, Al or Zn species crowd only each other (but for O beside a halide or oxide precursor), and that all the rest crowd each other. In DFT's layers those groups do crowd each other. The assumption stands in for a real layer's defects and for reactions on top of it, so the groups' amounts can add up to more than a real face holds. One further run has a single group. Where a layer was calculated in two cells, and its lone fragment binds more strongly in the wider one than in the narrower, that gain is left out, as is any smaller repulsion."}, "checks_against_measurements": ["This model missed our pass mark against published processes (70% of each outcome right, and temperatures within 50 K, better than guessing their median and 75% in order). So did an earlier version, whose cases guided its changes. It ran at its own doses, on flat faces, and is fitted to no case, but wasn't built blind to any. Growth counted, self-limited or not, at any temperature that the paper tried, unless one foreign solid stayed favoured. The figures are rev-vdW-DF2's. Its new cases are too few for a pass. Of 6 processes that grew the metal, it grew it in 3, but all of those are just old cases with one more dose. In 6 that grew an oxide or a nitride, it grew no metal, but nothing else either. For 7 precursors, its temperatures of decomposition were a mean 219 K from the published ones (42% of the absolute temperature; +162 K with its sign), or 120 K (23%; +40 K) if their carbon can become graphite, against 85 K for guessing their median. Many of the published ones are only upper bounds, and one is disputed. On the old cases, which are no test of the changes, it grew the metal in 19 of the 24 that did (RPBE in 4, and rev-vdW-DF2 in 2 if every adsorbate crowds every other), and wrongly in 3 of the 11 that didn't. It was off by 78 K (16%; +58 K) in 18 lowest reported temperatures of growth, against 47 K for guessing, and by 267 K (50%; +255 K) in 8 of decomposition, or 126 K (24%; +37 K) with graphite, against 86 K. Temperatures outside 50 to 650 °C count as those ends, and without graphite 9 of the 15 precursors didn't decompose below 650 °C. Most of the processes that grew the metal burn the ligands of Ru, Rh or Ir, and none confirms the model's growth from a chloride, or of a silicide or an aluminide.", "Against the tabulated enthalpies of 26 whole reactions of 12 precursors (halides, carbonyls and RuO₄), for each molecule of precursor, the mean absolute error was 1.57 eV (47% of the mean size) in rev-vdW-DF2, 1.59 (47%) in r²SCAN+rVV10, 1.94 (57%) in optB88-vdW and 1.76 (52%) in RPBE. Every one was too far uphill in every method, so the methods' spread doesn't show this error. VASP repeated three of them in all but RPBE, and was a further 0.05 to 0.36 eV uphill (2% to 13% of the error). In rev-vdW-DF2, 93 differences between them of over 0.3 eV (5.1 on average) were 15% off, and 95% had the right sign. So rev-vdW-DF2 missed our pass mark (0.5 eV and 15%). For 3 that burn two precursors' ligands, the mean absolute error was 5.53 eV (8.9% of the mean size) in rev-vdW-DF2, 4.46 (7.1%) in r²SCAN+rVV10, 5.67 (9.1%) in optB88-vdW and 4.88 (7.8%) in RPBE. So rev-vdW-DF2 missed our pass mark (the same).", "Against 15 barriers of small molecules on Ru, Rh, Ir and NiAl, derived from measurements (three are those of functionals that match molecular beams, one of them RPBE), the mean absolute error was 0.41 eV (46% of the mean size) in rev-vdW-DF2, 0.50 (55%) in r²SCAN+rVV10, 0.35 (39%) in optB88-vdW and 0.16 (18%) in RPBE. On average rev-vdW-DF2 put the 7 from the gas 0.56 eV (77%) too low, the 5 splittings on the surface 0.29 eV (31%) too low and the 3 recombinations 0.28 eV (22%) too high. In rev-vdW-DF2, 29 differences between them of over 0.2 eV (0.87 on average) were 58% off, and 86% had the right sign. So rev-vdW-DF2 missed our pass mark (0.2 eV and 25%, with differences under 50% off and 85% right in sign). RPBE met it. Trends between faces are barely tested. No measured case had a halogen, a precursor or a large ligand, or was on Mo or a silicide.", "Against 9 binding energies of H, O and small molecules on Ru, Rh and Ir, derived from measurements, the mean absolute error was 0.33 eV (29% of the mean size) in rev-vdW-DF2, 0.49 (43%) in r²SCAN+rVV10, 0.33 (29%) in optB88-vdW and 0.29 (25%) in RPBE. In rev-vdW-DF2, all of them were too strong. RPBE's error is mostly that of NH₃ and two alkanes, which it binds too weakly or not at all. In rev-vdW-DF2, 7 differences between them of over 0.2 eV (0.61 on average) were 25% off, and 100% had the right sign. So rev-vdW-DF2 missed our pass mark (0.2 eV and 25%, with differences under 50% off and 85% right in sign). Trends between faces are barely tested. No measured case had a halogen, a precursor or a large ligand, or was on Mo or a compound."], "this_network": {"fragments": 70, "steps": {"with a saddle": 112, "with no saddle on their lowest proposed path": 1}, "layers": 19}, "how_steps_are_given": "Each functional's list is the reaction energy and the barrier (electronic, in eV), and log10 of the rate constant per second at 200, 300 and 400 °C. All are for the bare face, and count from reactants that lie apart, so crowding changes them. A rate is the constant times each reactant's coverage, and a landing's is for one site at its dose's pressure. The bonds and the prefactor are rev-vdW-DF2's, and the prefactor goes with the electronic barrier at 300 °C. The lists of fastest steps rank only scissions, chosen transfers and desorption, and not additions or most other reverse steps, which may be faster.", "cycle": {"simulation": "rev-vdW-DF2's at 400 °C", "outcome": "the cycles deposit an excess of the co-reactant's metal, off the film's composition, with solid C favoured; the co-reactant by itself, from the clean face, goes on depositing its own metal", "its last cycle's balance for each Ru atom, to two figures, without traces but with side reactions, which an endless supply of gas can make huge": "230000 [Al(N(CH3)2)3]2(g) + 120000 Al(N(CH3)2)3(g) + Ru(CO)5(g) → 0.11 Ru4Al13(s) + 0.55 RuAl6(s) + 4000 Al(s) + 560000 AlH(N(CH3)2)2(g) + 2300 AlH2(N(CH3)2)(g) + 0.054 AlH3(g) + 5800 HN(CH3)2(g) + 570000 CH3NCH2(g) + 18 C2H4(g) + 1.2 CH3NH2(g) + 140 CH2NH(g) + 44 C2H2(g) + 0.41 HCN(g) + 5 CO(g) + 260 H2(g) + 19 CH3(g) + 3.4 CH4(g) + 0.22 NH3(g)", "route": "One closed route along that cycle's net flows, for one unit of RuAl6. Others run beside it, so its net reaction needn't be the balance. On balance this route takes up no H2.", "net": {"reaction": "3 [Al(N(CH3)2)3]2(g) + Ru(CO)5(g) → RuAl6(s) + 9 HN(CH3)2(g) + 9 CH3NCH2(g) + 5 CO(g)", "electronic energy, and free energy at 200, 300 and 400 °C with each gas at 1 bar, in eV": {"rev-vdW-DF2": [22.04, 5.76, 2.65, -0.43], "r²SCAN+rVV10": [23.69, 7.42, 4.31, 1.23], "optB88-vdW": [23.67, 7.4, 4.29, 1.21], "RPBE": [14.37, -1.9, -5.01, -8.09]}, "agreement": "The functionals disagree on the sign at 300 °C, where they differ by up to 9.32 eV, or 229% of its mean size.", "by_other_methods": {"about": "Enthalpy at 298 K, partly from measurement. The gases and the solid's free atoms are in each method, in Gaussians, with rev-vdW-DF2's vibrations. The atoms condense by their elements' measured enthalpies of sublimation (CRC Handbook, 2000), and a compound forms from its elements in rev-vdW-DF2. It has no spin–orbit coupling, whose lowering of a heavy atom would put deposition further downhill. No rate or simulation uses it. Against the tabulated enthalpies of 12 reductions of gaseous halides and oxides by H₂, the mean absolute error was 0.46 eV (20% of the mean size) in ωB97M-V, 0.55 (23%) in ωB97M(2) and 0.35 (15%) in CCSD(T). So ωB97M-V missed our pass mark (0.5 eV and 15%). On the 26 reactions by which the slabs' methods were checked, the mean absolute error was 0.72 eV (21% of the mean size) in ωB97M-V, 0.85 (25%) in ωB97M(2) and 0.32 (9.4%) in CCSD(T). On the 3 that burn ligands, the mean absolute error was 1.68 eV (2.7% of the mean size) in ωB97M-V, 1.68 (2.7%) in ωB97M(2) and 0.32 (2.1%) in CCSD(T) (on the 1 that gave a value). No scored case had Rh or Ir.", "enthalpy_at_25_°C_eV": {"ωB97M-V": 21.41, "ωB97M(2)": 21.89}}}, "doses": [{"dose": "Ru(CO)5", "sum": "Ru(CO)5(g) → Ru(CO)2* + 3 CO(g)", "steps": [{"step": "Ru(CO)5(g) → Ru(CO)5*", "rev-vdW-DF2": [-2.18, 0.0, 3.7, 3.7, 3.6], "r²SCAN+rVV10": [-2.3, 0.0, 3.7, 3.7, 3.6], "optB88-vdW": [-2.15, 0.0, 3.7, 3.7, 3.6], "RPBE": [-0.41, 0.0, 1.1, 0.4, 0.0]}, {"step": "Ru(CO)5* → Ru(CO)4* + CO*", "rev-vdW-DF2": [-0.32, 0.28, 11.8, 12.4, 12.8], "r²SCAN+rVV10": [-0.12, 0.5, 9.4, 10.4, 11.1], "optB88-vdW": [-0.45, 0.13, 13.0, 13.1, 13.1], "RPBE": [-1.0, 0.0, 13.0, 13.1, 13.1], "bonds_at_the_saddle": "Ru–C 2.49 Å", "log10_prefactor": 14.8}, {"step": "Ru(CO)4* → Ru(CO)3* + CO*", "rev-vdW-DF2": [-0.68, 0.03, 12.2, 12.2, 12.3], "r²SCAN+rVV10": [-0.74, 0.0, 12.5, 12.5, 12.5], "optB88-vdW": [-0.66, 0.03, 12.2, 12.2, 12.3], "RPBE": [-0.82, 0.03, 12.2, 12.2, 12.3], "bonds_at_the_saddle": "Ru–C 2.36 Å", "log10_prefactor": 12.5}, {"step": "Ru(CO)3* → Ru(CO)2* + CO*", "rev-vdW-DF2": [0.96, 1.55, -3.7, -0.9, 1.1], "r²SCAN+rVV10": [1.76, -6.0, -2.8, -0.6], "optB88-vdW": [0.87, 1.52, -3.4, -0.7, 1.2], "RPBE": [0.83, 1.77, -6.1, -2.9, -0.6], "bonds_at_the_saddle": "Ru–C 3.48 Å", "log10_prefactor": 12.7}, {"step": "CO* → CO(g)", "times": "3", "rev-vdW-DF2": [0.86, 0.86, 6.8, 8.2, 9.2], "r²SCAN+rVV10": [0.86, 0.86, 6.7, 8.2, 9.1], "optB88-vdW": [0.88, 0.88, 6.6, 8.0, 9.0], "RPBE": [0.59, 0.59, 9.6, 10.5, 11.1], "log10_prefactor": 15.7}]}, {"dose": "Al(N(CH3)2)3", "sum": "3 [Al(N(CH3)2)3]2(g) + Ru(CO)2* → RuAl6(s) + 9 HN(CH3)2(g) + 9 CH3NCH2(g) + 2 CO(g)", "steps": [{"step": "[Al(N(CH3)2)3]2(g) → 2 Al(N(CH3)2)3*", "times": "3", "rev-vdW-DF2": [-4.02, 0.0, 4.7, 4.6, 4.3], "r²SCAN+rVV10": [-4.12, 0.0, 4.7, 4.6, 4.5], "optB88-vdW": [-4.07, 0.0, 4.7, 4.6, 4.5], "RPBE": [-1.45, 0.0, -0.3, -1.7, -2.7]}, {"step": "Al(N(CH3)2)3* → Al(N(CH3)2)2* + N(CH3)2*", "times": "6", "rev-vdW-DF2": [0.3, 0.8, 5.1, 6.5, 7.5], "r²SCAN+rVV10": [0.52, 0.93, 3.7, 5.4, 6.6], "optB88-vdW": [0.36, 0.78, 5.2, 6.6, 7.6], "RPBE": [0.12, 0.64, 6.7, 7.9, 8.7], "bonds_at_the_saddle": "Al–N 3.14 Å", "log10_prefactor": 13.5}, {"step": "Al(N(CH3)2)2* → Al(N(CH3)2)* + N(CH3)2*", "times": "6", "rev-vdW-DF2": [0.53, 0.94, 3.6, 5.3, 6.5], "r²SCAN+rVV10": [0.81, 1.16, 1.3, 3.4, 4.9], "optB88-vdW": [0.52, 0.92, 3.8, 5.5, 6.6], "RPBE": [0.42, 0.98, 3.2, 5.0, 6.2], "bonds_at_the_saddle": "Al–N 3.14 Å", "log10_prefactor": 13.6}, {"step": "Al(N(CH3)2)* → Al* + N(CH3)2*", "times": "6", "rev-vdW-DF2": [0.43, 0.9, 4.3, 5.9, 7.0], "r²SCAN+rVV10": [0.58, 1.13, 1.7, 3.8, 5.2], "optB88-vdW": [0.41, 0.83, 5.0, 6.5, 7.5], "RPBE": [0.29, 0.84, 4.9, 6.4, 7.4], "bonds_at_the_saddle": "Al–N 3.46 Å", "log10_prefactor": 13.7}, {"step": "Ru(CO)2* → Ru(CO)* + CO*", "rev-vdW-DF2": [1.45, 2.0, -8.7, -5.1, -2.5], "r²SCAN+rVV10": [1.65, 2.22, -11.1, -7.0, -4.2], "optB88-vdW": [1.36, 1.98, -8.6, -5.0, -2.4], "RPBE": [1.35, 2.21, -11.0, -7.0, -4.1], "bonds_at_the_saddle": "Ru–C 3.40 Å", "log10_prefactor": 12.5}, {"step": "N(CH3)2* → CH3NCH2* + H*", "times": "9", "rev-vdW-DF2": [0.45, 2.4, 4.3, 5.7], "r²SCAN+rVV10": [0.68, 1.28, 1.3, 3.5, 5.0], "optB88-vdW": [0.35, 1.17, 2.5, 4.5, 5.8], "RPBE": [0.45, 1.16, 2.6, 4.5, 5.9], "bonds_at_the_saddle": "C–H 1.85 Å", "log10_prefactor": 14.7}, {"step": "N(CH3)2* + H* → HN(CH3)2*", "times": "9", "rev-vdW-DF2": [0.11, 1.08, 2.7, 4.7, 6.1], "r²SCAN+rVV10": [-0.16, 0.91, 4.5, 6.2, 7.3], "optB88-vdW": [0.22, 1.23, 1.2, 3.4, 5.0], "RPBE": [0.08, 1.16, 1.9, 4.0, 5.5], "bonds_at_the_saddle": "N–H 1.48 Å", "log10_prefactor": 14.2}, {"step": "HN(CH3)2* → HN(CH3)2(g)", "times": "9", "rev-vdW-DF2": [1.14, 1.14, 5.8, 7.7, 9.0], "r²SCAN+rVV10": [1.22, 1.22, 5.0, 7.0, 8.4], "optB88-vdW": [5.4, 7.4, 8.7], "RPBE": [0.47, 0.47, 12.9, 13.1, 13.1], "log10_prefactor": 17.7}, {"step": "CH3NCH2* → CH3NCH2(g)", "times": "9", "rev-vdW-DF2": [1.63, 1.63, 1.0, 3.9, 5.9], "r²SCAN+rVV10": [1.56, 1.56, 1.7, 4.5, 6.4], "optB88-vdW": [1.72, 1.72, 0.0, 3.1, 5.2], "RPBE": [0.91, 0.91, 8.7, 10.2, 11.3], "log10_prefactor": 18.2}, {"step": "Ru(CO)* → Ru* + CO*", "rev-vdW-DF2": [1.42, 1.91, -8.1, -4.6, -2.2], "r²SCAN+rVV10": [1.49, 1.99, -9.0, -5.4, -2.8], "optB88-vdW": [1.35, 1.91, -8.1, -4.6, -2.2], "RPBE": [1.37, 2.17, -10.9, -7.0, -4.2], "bonds_at_the_saddle": "Ru–C 3.42 Å", "log10_prefactor": 12.2}, {"step": "CO* → CO(g)", "times": "2", "values": "as above"}, {"step": "Ru* → Ru(s)", "reaction_energy_eV": {"rev-vdW-DF2": -1.54, "r²SCAN+rVV10": -1.83, "optB88-vdW": -1.37, "RPBE": -1.11}}, {"step": "4/13 Ru(s) + Al* → 1/13 Ru4Al13(s)", "times": "13/4", "reaction_energy_eV": {"rev-vdW-DF2": -1.43, "r²SCAN+rVV10": -1.78, "optB88-vdW": -1.38, "RPBE": -1.39}}, {"step": "1/11 Ru4Al13(s) + Al* → 4/11 RuAl6(s)", "times": "11/4", "reaction_energy_eV": {"rev-vdW-DF2": -0.8, "r²SCAN+rVV10": -1.06, "optB88-vdW": -0.71, "RPBE": -0.76}}]}]}, "competing_reactions": {"fastest_steps_of_each_reactant_and_ligand": {"Ru(CO)5*": [{"step": "Ru(CO)5* → Ru(CO)4* + CO*", "values": "as above"}, {"step": "Ru(CO)5* → Ru(CO)5(g)", "rev-vdW-DF2": [2.18, 2.18, -3.3, 0.8, 3.6], "r²SCAN+rVV10": [2.3, 2.3, -4.6, -0.4, 2.6], "optB88-vdW": [2.15, 2.15, -3.0, 1.0, 3.7], "RPBE": [0.41, 0.41, 13.0, 13.1, 13.1], "log10_prefactor": 19.9}], "Al(N(CH3)2)3*": [{"step": "Al(N(CH3)2)3* → Al(N(CH3)2)2* + N(CH3)2*", "values": "as above"}, {"step": "Al(N(CH3)2)3* → Al(N(CH3)2)3(g)", "rev-vdW-DF2": [2.96, 2.96, -10.9, -5.5, -1.8], "r²SCAN+rVV10": [3.12, 3.12, -12.6, -6.9, -3.0], "optB88-vdW": [3.05, 3.05, -11.9, -6.4, -2.5], "RPBE": [1.15, 1.15, 8.4, 10.4, 11.7], "log10_prefactor": 20.5}], "H2*": [{"step": "H2* → H2(g)", "rev-vdW-DF2": [0.05, 0.05, 11.7, 11.7, 11.6], "r²SCAN+rVV10": [0.04, 0.04, 11.8, 11.7, 11.6], "optB88-vdW": [0.06, 0.06, 11.6, 11.6, 11.5], "RPBE": [-0.01, 0.0, 12.3, 12.1, 12.0], "log10_prefactor": 12.1}, {"step": "H2* → 2 H*", "rev-vdW-DF2": [-0.34, 0.86, 1.5, 2.9, 3.9], "r²SCAN+rVV10": [-0.15, 0.84, 1.6, 3.0, 4.0], "optB88-vdW": [-0.44, 0.91, 0.9, 2.4, 3.4], "RPBE": [-0.33, 0.98, 0.2, 1.8, 3.0], "bonds_at_the_saddle": "H–H 1.11 Å", "log10_prefactor": 10.4}], "CO*": [{"step": "CO* → CO(g)", "values": "as above"}, {"step": "CO* → C* + O*", "rev-vdW-DF2": [-0.47, 0.68, 4.5, 5.7, 6.5], "r²SCAN+rVV10": [-0.29, 0.87, 2.5, 4.0, 5.1], "optB88-vdW": [-0.59, 0.61, 5.3, 6.3, 7.0], "RPBE": [-0.27, 1.0, 1.1, 2.9, 4.1], "bonds_at_the_saddle": "C–O 2.13 Å", "log10_prefactor": 11.7}], "N(CH3)2*": [{"step": "N(CH3)2* → CH3NCH2* + H*", "values": "as above"}]}, "the_precursor_alone": {"about": "One dose and purge of the precursor on the clean face at 400 °C, in rev-vdW-DF2's simulation.", "gases_given_off_less_taken_up_per_nm2": {"CO(g)": 11, "Ru(CO)5(g)": -3.7}, "left_on_each_nm2": {"Ru(CO)2*": 3.6, "Ru(CO)*": 0.071}, "one_of_its_routes": "Ru(CO)5(g) → Ru(CO)2* + 3 CO(g)", "steps": [{"step": "Ru(CO)5(g) → Ru(CO)5*", "values": "as above"}, {"step": "Ru(CO)5* → Ru(CO)4* + CO*", "values": "as above"}, {"step": "Ru(CO)4* → Ru(CO)3* + CO*", "values": "as above"}, {"step": "Ru(CO)3* → Ru(CO)2* + CO*", "values": "as above"}, {"step": "CO* → CO(g)", "times": "3", "values": "as above"}]}, "by_thermodynamics": {"about": "Each reactant's most favourable overall reaction by itself or with the film, whatever its rate, among the calculated solids and this network's gases, by rev-vdW-DF2's free energy at 300 °C.", "Ru(CO)5": {"reaction": "10/3 RuAl(s) + Ru(CO)5(g) → 5/3 Al2O3(s) + 13/3 Ru(s) + 5 C(s)", "electronic energy, and free energy at 200, 300 and 400 °C with each gas at 1 bar, in eV": {"rev-vdW-DF2": [-15.84, -13.68, -13.25, -12.81], "r²SCAN+rVV10": [-16.92, -14.76, -14.33, -13.89], "optB88-vdW": [-16.55, -14.39, -13.96, -13.52], "RPBE": [-11.03, -8.86, -8.43, -8.0]}, "agreement": "The functionals agree on the sign at 300 °C, where they differ by up to 5.90 eV, or 47% of its mean size."}, "Al(N(CH3)2)3": {"reaction": "4 RuAl(s) + [Al(N(CH3)2)3]2(g) → 6 AlN(s) + 4 Ru(s) + 3 C(s) + 9 CH4(g)", "electronic energy, and free energy at 200, 300 and 400 °C with each gas at 1 bar, in eV": {"rev-vdW-DF2": [-13.65, -18.98, -19.92, -20.84], "r²SCAN+rVV10": [-14.42, -19.75, -20.69, -21.61], "optB88-vdW": [-14.43, -19.76, -20.7, -21.62], "RPBE": [-12.83, -18.16, -19.1, -20.02]}, "agreement": "The functionals agree on the sign at 300 °C, where they differ by up to 1.60 eV, or 8% of its mean size."}, "H2": "none"}, "decomposition_in_the_gas": {"method": "Single points in Gaussian bases in our DFT code, on PBE0-D3(BJ) structures, for the single steps that a search with the learned potential OrbMol-v2 found likeliest. Saddles have transition-state theory's rates, and bonds that break without one a ceiling, from rejoining at every collision. The rates are for 10 Pa of the vapour in 100 Pa of N2, and are forward ones alone, so less is lost where the products rejoin. Surfaces, chains and routes of several steps aren't counted, and can be far faster. Against 5 measured rates of silanes' and aluminium alkyls' eliminations at high pressure, the rates were off by a mean factor of 18.1 in ωB97M-V, 19.8 in PBE0-D3(BJ) and 86.0 in r²SCAN-D4. As free-energy barriers, in ωB97M-V, 8 differences between them of over 0.2 eV (0.68 on average) were 29% off, and 100% had the right sign. So ωB97M-V missed our pass mark (tenfold, with differences under 50% off and 85% right in sign). No transition metal's rate was checked, nor the slowing at low pressure. These rates aren't in the simulation.", "Ru(CO)5": {"fastest_at_400_°C": "Ru(CO)5 → Ru(CO)4 + CO", "log10 of a ceiling on the calculated channels' forward rate per second at 200, 300 and 400 °C": {"ωB97M-V": [3.6, 5.0, 5.8], "PBE0-D3(BJ)": [2.6, 4.4, 5.4], "r²SCAN-D4": [2.2, 4.2, 5.2], "ωB97M(2)": [2.8, 4.5, 5.4], "CCSD(T)": [3.7, 5.1, 5.8]}}, "Al(N(CH3)2)3": {"fastest_at_400_°C": "Al(N(CH3)2)3 → AlH(N(CH3)2)2 + CH3NCH2", "doubts": ["These are the rates of the route through single Al(N(CH3)2)3 alone, and neither the vapour's rate nor a ceiling on it: at 300 °C it's mostly oligomers, which may decompose far faster by themselves.", "Some of these results are doubtful; see the notes after them."], "log10 of the calculated channels' forward rate per second at 200, 300 and 400 °C": {"ωB97M-V": [-10.5, -5.0, -1.2], "PBE0-D3(BJ)": [-9.6, -4.3, -0.5], "r²SCAN-D4": [-8.3, -3.2, 0.4], "ωB97M(2)": [-10.5, -5.0, -1.2], "CCSD(T)": [-10.8, -5.3, -1.4]}, "notes_on_the_results": {"doubts": ["The splitting of Al2(N(CH3)2)6 isn't counted as decomposition. In ωB97M-V, under 0.1% of the formula units in 10 Pa are single Al(N(CH3)2)3 at 100 °C, and 16.8% at 400 °C. The total lacks their reactions with each other, and the oligomers' own channels."]}}, "H2": {"fastest_at_400_°C": "H2 → 2 H", "log10 of a ceiling on the calculated channels' forward rate per second at 200, 300 and 400 °C": {"ωB97M-V": [-39.8, -31.6, -25.8], "PBE0-D3(BJ)": [-38.0, -30.1, -24.5], "r²SCAN-D4": [-39.4, -31.3, -25.6], "ωB97M(2)": [-39.8, -31.6, -25.8], "CCSD(T)": [-40.2, -31.9, -26.1]}}}}, "simulated_growth": {"about": "Simulated every 25 °C. Growth is the metal's atoms a nm² in the last cycle, and counts from 0.15. It's unlimited, as in chemical vapour deposition, if it's over 30 or if a dose of the precursor by itself still deposits over a quarter as much after 200 to 1,900 s of it, on the shared steps, which lack any traps or routes that this cycle's add. That deposit may then still be changing, by tenfold or more. What one reactant deposits otherwise is named at about that share, and etching is a net loss of the metal. Such rates assume an endless supply of gas. Self-limited growth needn't be saturated, since the cycle may clear the residues that stop a reactant by itself. A window is where growth is self-limited, the metal's share of the deposit is within 9 at.% of the film's, the precursor doesn't go on depositing with its residues, and no foreign solid is named. One is named only if it's favoured at the end of every dose (in unlimited growth, of the precursor's), among the elements and the incomplete set of compounds, nearly all binary, that were calculated. The face also has to hold over one atom a nm² of each of its foreign elements, even if only in whole ligands, so a solid may be favoured within a window too. Of several, the one that gains most for each of its atoms is named, though another may be more stable. All four functionals put every checked deposition from a halide, a carbonyl or RuO4 too far uphill, by about half of its enthalpy's mean size, so a lack of growth, or etching, may be false even where they agree.", "doubt": "Any metal from the precursor by itself grows at this compound face's rates, though it would soon cover the face, so such growth may be false. The precursor's carbon has no sink in the model's main runs, so any that stays shuts the face, and limits the growth by assumption. A lack of deposition by the precursor alone, or a window's upper end, is therefore no sign that it's stable. In the other limit, if its carbon can also become graphite with no barrier, which may be too easy, the precursor alone first goes on depositing at 425 °C in rev-vdW-DF2. Only bare C atoms and chains become graphite, so any other fragments can jam the face, and delay that by over 100 K.", "rev-vdW-DF2": {"outcomes": {"50 to 200 °C": "no growth of RuAl, with solid C favoured", "225 to 300 °C": "no growth of RuAl, with solid Al2O3 favoured; the co-reactant by itself, from the clean face, goes on depositing its own metal", "325 to 350 °C": "no growth of RuAl, with solid C favoured; the co-reactant by itself, from the clean face, goes on depositing its own metal", "375 °C": "the cycles deposit an excess of the co-reactant's metal, with solid C favoured; the co-reactant by itself, from the clean face, goes on depositing its own metal", "400 to 425 °C": "the cycles deposit an excess of the co-reactant's metal, off the film's composition, with solid C favoured; the co-reactant by itself, from the clean face, goes on depositing its own metal", "450 to 550 °C": "unlimited growth, off the film's composition, with solid Al2O3 favoured; the co-reactant by itself, from the clean face, goes on depositing its own metal", "575 to 650 °C": "unlimited growth, off the film's composition, with solid C favoured; the co-reactant by itself, from the clean face, goes on depositing its own metal"}, "°C": [100, 150, 200, 250, 300, 350, 400], "Ru in a cycle": [0, 0, 0, 0, 0, 0.018, 0.29], "Al in a cycle": [0, 0, 0, 0, -0.029, 0.81, 1200], "Ru from the precursor alone, with no sink for its carbon": [0, 0, 0, 0, 0, 0, 0.056], "Ru from the precursor alone, if its residues can form solids, and its carbon graphite, with no barrier": [0, 0, 0, 0, 0, 0, 0.056], "atoms from Al(N(CH3)2)3 alone, in one dose after a long exposure of the clean face": [0, 0.089, 0.098, 2.6, 71, 950, 9800], "still_changing_in_the_last_cycle": "325 to 350 °C", "where_the_film_loses_almost_only_Al,_which_can't_last": "275 to 300 °C", "C left in broken ligands by its first dose": [0.017, 0.026, 0.016, 0.0086, 0, 0, 0], "at_350_°C_where_the_cycles_give_no_growth": {"left_on_each_nm2": {"Al*": 8.3, "Ru(CO)2*": 2.9, "Ru(CO)*": 1.1, "AlH(N(CH3)2)2*": 0.095}, "most_limiting_step": "None was confirmed. Making Ru(CO)* → Ru* + CO* ten times faster both ways raises the growth a few cycles later from 0.018 to 0.067, the most of 29 tried that pile up no residue, but that gain fades. Over the last 20 of 200 more cycles the mean growth is 0.025 with that haste, and 0.02 without. No other step was followed so long."}}, "r²SCAN+rVV10": {"outcomes": {"50 to 275 °C": "no growth of RuAl, with solid C favoured", "300 °C": "no growth of RuAl, with solid Al2O3 favoured", "325 to 375 °C": "no growth of RuAl, with solid Al2O3 favoured; the co-reactant by itself, from the clean face, goes on depositing its own metal", "400 °C": "no growth of RuAl, with solid AlN favoured; the co-reactant by itself, from the clean face, goes on depositing its own metal", "425 to 450 °C": "the cycles deposit an excess of the co-reactant's metal, with solid Al2O3 favoured; the co-reactant by itself, from the clean face, goes on depositing its own metal", "475 °C": "the cycles deposit an excess of the co-reactant's metal, off the film's composition, with solid AlN favoured; the co-reactant by itself, from the clean face, goes on depositing its own metal", "500 °C": "the cycles deposit an excess of the co-reactant's metal, off the film's composition, with solid Al2O3 favoured; the co-reactant by itself, from the clean face, goes on depositing its own metal", "525 to 575 °C": "unlimited growth, off the film's composition, with solid C favoured; the co-reactant by itself, from the clean face, goes on depositing its own metal", "600 to 625 °C": "unlimited growth, off the film's composition, with solid Al2O3 favoured; the co-reactant by itself, from the clean face, goes on depositing its own metal", "650 °C": "unlimited growth, off the film's composition, with solid C favoured; the co-reactant by itself, from the clean face, goes on depositing its own metal"}, "°C": [100, 150, 200, 250, 300, 350, 400], "Ru in a cycle": [0, 0, 0, 0, 0, 0, 0.0089], "Al in a cycle": [0, 0, 0, 0, 0, 0, 0], "Ru from the precursor alone, with no sink for its carbon": [0, 0, 0, 0, 0, 0, 0], "Ru from the precursor alone, if its residues can form solids, and its carbon graphite, with no barrier": [0, 0, 0, 0, 0, 0, 0], "atoms from Al(N(CH3)2)3 alone, in one dose after a long exposure of the clean face": [0, 0, 0.0072, 0.071, 0.15, 54, 620], "still_changing_in_the_last_cycle": "400 °C", "C left in broken ligands by its first dose": [0, 0, 0, 0, 0, 0, 0], "at_400_°C_where_the_cycles_give_no_growth": {"left_on_each_nm2": {"Ru(CO)2*": 3.6, "AlH(N(CH3)2)2*": 0.77, "Ru(CO)*": 0.16, "Al*": 0.054}, "most_limiting_step": "Ru(CO)2* → Ru(CO)* + CO*, in the dose and purge of Al(N(CH3)2)3. Its barrier on the bare face is 2.22 eV. Made ten times faster both ways, it raises the growth a few cycles later from 0.0089 to 0.034, the most of 8 tried that pile up no residue. Over the last 20 of 200 more cycles the mean growth is 0.069 with that haste, and 0.0089 without."}}, "optB88-vdW": {"outcomes": {"50 to 200 °C": "no growth of RuAl, with solid C favoured", "225 to 300 °C": "no growth of RuAl, with solid Al2O3 favoured; the co-reactant by itself, from the clean face, goes on depositing its own metal", "325 to 350 °C": "no growth of RuAl, with solid C favoured; the co-reactant by itself, from the clean face, goes on depositing its own metal", "375 °C": "the cycles deposit an excess of the co-reactant's metal, with solid C favoured; the co-reactant by itself, from the clean face, goes on depositing its own metal", "400 °C": "the cycles deposit an excess of the co-reactant's metal, off the film's composition, with solid C favoured; the co-reactant by itself, from the clean face, goes on depositing its own metal", "425 °C": "the cycles deposit an excess of the co-reactant's metal, off the film's composition, with solid Al2O3 favoured; the co-reactant by itself, from the clean face, goes on depositing its own metal", "450 to 550 °C": "unlimited growth, off the film's composition, with solid Al2O3 favoured; the co-reactant by itself, from the clean face, goes on depositing its own metal", "575 to 650 °C": "unlimited growth, off the film's composition, with solid C favoured; the co-reactant by itself, from the clean face, goes on depositing its own metal"}, "°C": [100, 150, 200, 250, 300, 350, 400], "Ru in a cycle": [0, 0, 0, 0, 0, 0.023, 0.34], "Al in a cycle": [0, 0, 0, 0, -0.011, 0.68, 340], "Ru from the precursor alone, with no sink for its carbon": [0, 0, 0, 0, 0, 0, 0.068], "Ru from the precursor alone, if its residues can form solids, and its carbon graphite, with no barrier": [0, 0, 0, 0, 0, 0, 0.068], "atoms from Al(N(CH3)2)3 alone, in one dose after a long exposure of the clean face": [0, 0.016, 0.049, 1.1, 32, 450, 4200], "still_changing_in_the_last_cycle": "325 to 350 °C", "where_the_film_loses_almost_only_Al,_which_can't_last": "275 to 300 °C", "C left in broken ligands by its first dose": [0.14, 0.23, 0.12, 0.054, 0.026, 0.012, 0.0094], "at_350_°C_where_the_cycles_give_no_growth": {"left_on_each_nm2": {"Al*": 9.1, "Ru(CO)2*": 2.8, "Ru(CO)*": 1.3, "N*": 0.44}, "most_limiting_step": "None was confirmed. Making Ru(CO)* → Ru* + CO* ten times faster both ways raises the growth a few cycles later from 0.023 to 0.084, the most of 43 tried that pile up no residue, but that gain fades. Over the last 20 of 200 more cycles the mean growth is 0.033 with that haste, and 0.025 without. No other step was followed so long."}}, "RPBE": {"outcomes": {"50 to 150 °C": "no growth of RuAl, with solid C favoured", "175 to 425 °C": "no growth of RuAl, with solid C favoured; the co-reactant by itself, from the clean face, goes on depositing its own metal", "450 °C": "the cycles deposit an excess of the co-reactant's metal, with solid C favoured; the co-reactant by itself, from the clean face, goes on depositing its own metal", "475 to 575 °C": "unlimited growth, off the film's composition, with solid C favoured; the co-reactant by itself, from the clean face, goes on depositing its own metal", "600 to 650 °C": "unlimited growth, off the film's composition, with solid Al4C3 favoured; the co-reactant by itself, from the clean face, goes on depositing its own metal"}, "°C": [100, 150, 200, 250, 300, 350, 400], "Ru in a cycle": [0, 0, 0, 0, 0, 0, 0], "Al in a cycle": [0, 0, 0, 0, 0, 0, 0], "Ru from the precursor alone, with no sink for its carbon": [0, 0, 0, 0, 0, 0, 0], "Ru from the precursor alone, if its residues can form solids, and its carbon graphite, with no barrier": [0, 0, 0, 0, 0, 0, 0], "atoms from Al(N(CH3)2)3 alone, in one dose after a long exposure of the clean face": [0, 0.043, 0.2, 1.3, 11, 39, 39], "C left in broken ligands by its first dose": [0, 0, 0, 0, 0, 0, 0], "at_400_°C_where_the_cycles_give_no_growth": {"left_on_each_nm2": {"Al*": 6.7, "Ru(CO)2*": 3.1, "Ru(CO)*": 0.78}, "most_limiting_step": "Ru(CO)* → Ru* + CO*, in the dose and purge of H2. Its barrier on the bare face is 2.17 eV. Made ten times faster both ways, it raises the growth a few cycles later from 0.002 to 0.017, the most of 28 tried that pile up no residue. Over the last 20 of 200 more cycles the mean growth is 0.0091 with that haste, and 0.004 without. It makes a bare adatom, which real growth may not need."}}, "rev-vdW-DF2, if every adsorbate crowds every other": {"50 to 200 °C": "no growth of RuAl, with solid C favoured", "225 °C": "no growth of RuAl, with solid Al2O3 favoured", "250 to 325 °C": "no growth of RuAl, with solid Al2O3 favoured; the co-reactant by itself, from the clean face, goes on depositing its own metal", "350 to 375 °C": "no growth of RuAl, with solid C favoured; the co-reactant by itself, from the clean face, goes on depositing its own metal", "400 °C": "growth, off the film's composition, with solid C favoured; the co-reactant by itself, from the clean face, goes on depositing its own metal", "425 °C": "the cycles deposit an excess of the co-reactant's metal, off the film's composition, with solid C favoured; the co-reactant by itself, from the clean face, goes on depositing its own metal", "450 to 550 °C": "unlimited growth, off the film's composition, with solid Al2O3 favoured; the co-reactant by itself, from the clean face, goes on depositing its own metal", "575 to 650 °C": "unlimited growth, off the film's composition, with solid C favoured; the co-reactant by itself, from the clean face, goes on depositing its own metal"}}, "one_simulated_cycle": {"about": "Cycle 43 of rev-vdW-DF2's simulation at 400 °C, on each nm². Only the largest amounts are given.", "doses": [{"dose": "Ru(CO)5", "gases_given_off_less_taken_up": {"CO(g)": 0.97, "Ru(CO)5(g)": -0.29}, "left_after_its_purge": {"Al*": 8.5, "Ru(CO)2*": 2.8, "Ru(CO)*": 1.2}, "change_in_solids": {"Al(s)": -0.22, "RuAl6(s)": 0.036}}, {"dose": "Al(N(CH3)2)3", "gases_given_off_less_taken_up": {"CH3NCH2(g)": 160000, "AlH(N(CH3)2)2(g)": 160000, "[Al(N(CH3)2)3]2(g)": -64000, "Al(N(CH3)2)3(g)": -33000, "HN(CH3)2(g)": 1700, "AlH2(N(CH3)2)(g)": 670, "H2(g)": 75}, "left_after_its_purge": {"Al*": 8.6, "Ru(CO)2*": 2.7, "Ru(CO)*": 1.2}, "change_in_solids": {"Al(s)": 1200, "RuAl6(s)": 0.061}}, {"dose": "H2", "gases_given_off_less_taken_up": {"CO(g)": 0.23, "H2(g)": -0.022, "NH3(g)": 0.014, "CH3(g)": 0.006}, "left_after_its_purge": {"Al*": 8.6, "Ru(CO)2*": 2.5, "Ru(CO)*": 1.2}, "change_in_solids": {"Al(s)": -0.54, "RuAl6(s)": 0.061}}]}, "simulated_window_up_to_400_°C": {"rev-vdW-DF2": "none", "r²SCAN+rVV10": "none", "optB88-vdW": "none", "RPBE": "none", "agreement": "No functional has one.", "rev-vdW-DF2, if every adsorbate crowds every other": "none"}}